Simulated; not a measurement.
{"formula": "NbNiTe5", "space_group": "Cmcm", "property": "vacancy", "of": {"defect": "Ni vacancy", "charge": 0}, "method": {"name": "r²SCAN+rVV10 supercell, relaxed in a fixed cell", "program": "dft", "known_error": "In 25 pure metals the vacancy's energy was 0.3 eV from the measured one on average and up to 1.1 eV off; no alloy or metallic compound was checked, and of magnetic compounds only two oxides, whose O vacancies were 0.3 and 0.9 eV too high."}, "notes": ["It is in a supercell of 70 atoms that repeats every 11.4 Å.", "In the compound the chemical potential of Ni is at most its element's, and wherever it is lower, the vacancy costs less by as much.", "The values leave out spin–orbit coupling."], "structure": {"cell": {"a": 3.683, "b": 13.386, "c": 15.109}, "sites": [["Ni", "4a", 0, 0, 0], ["Nb", "4c", 0, 0.4891, 0.25], ["Te", "4c", 0, 0.8293, 0.25], ["Te", "8f", 0, 0.1006, 0.1441], ["Te", "8f", 0, 0.3957, 0.0743]], "relaxed_in": "r²SCAN+rVV10", "starting_structure": "a calculated one from the Materials Project"}, "values": {"formation_energy_with_its_atom_put_in_its_element_eV": 1.46, "the_same_with_no_atom_moved_eV": 1.65, "element_as": "ferromagnetic fcc Ni (space group Fm-3m)", "change_of_net_moment_muB": 0.0}, "ground_state": {"method": "r²SCAN+rVV10", "program": "dft", "energy_above_hull_meV_per_atom": 0, "magnetic_order": "none"}, "notes_on_the_results": {"notes": ["Relaxing moves the nearest atoms: 6 Te by 0.04 Å outwards on average.", "A learned potential (PET-OMat) gave DFT its first guess, and found no other low minimum by pushing the atoms around this vacancy."]}, "run_times": {"this_property": ["The learned potential PET-OMat, relaxations of a supercell with a vacancy (69 atoms, 1 defect position): 50 s on 16 vCPUs (AMD EPYC).", "r²SCAN+rVV10 relaxation in a fixed cell, 2 runs (8 k-points): 40 s (69 atoms, 6 steps) and 41 s (70 atoms, 5 steps) on 16 vCPUs (AMD EPYC).", "r²SCAN+rVV10 single point, 5 runs: from 21 s (14 atoms, 480 k-points) to 2.2 min (69 atoms, 96 k-points) on 16 vCPUs (AMD EPYC), summing to 4.7 min.", "r²SCAN+rVV10 single point (14 atoms, 40 k-points): 16 s on 4 vCPUs (AMD EPYC).", "Together these used 1.9 vCPU-hours.", "Its runs, timed or not, include those on the perfect crystal, but not any shared ones behind its element's energy."]}}